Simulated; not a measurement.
{"formula": "V5NiRh4", "space_group": "Pmmm", "property": "magnetic ground state among collinear orders", "method": {"name": "r²SCAN", "program": "dft", "known_error": "On metals of V to Ni other than oxides and halides in our tests, it told rightly whether a magnet has a net moment or is an antiferromagnet in 82 of 96, made strong magnets' net moments 14% too large on average, and gave moments to 13 of 22 that have no magnetic order. Its competing phases and elements may have used any of our builds. Put on one zero, their energies agreed within 0.13 meV per atom in nine of ten, but about one magnetic run in fifty ended in another state."}, "notes": ["The moments are spins alone, and a site's is that within a sphere whose radius is about 0.4 of its atom's shortest bond.", "A label such as V1 counts that element's sites, in the structure's order.", "Plain r²SCAN's moments in the antiferromagnetic metals that we tested were about right where the measured ones are large, but 1 to 2 μB too high where those are about 2 μB or less. Plain r²SCAN also gives moments, small or large, to many metals that have no magnetic order."], "caution": "Some of these results are doubtful; see the notes after them.", "structure": {"cell": {"a": 2.722, "b": 3.613, "c": 13.402}, "sites": [["V", "1a", 0, 0, 0], ["V", "2q", 0, 0, 0.204], ["V", "2q", 0, 0, 0.4059], ["Ni", "1h", 0.5, 0.5, 0.5], ["Rh", "2t", 0.5, 0.5, 0.1022], ["Rh", "2t", 0.5, 0.5, 0.3068]], "relaxed_in": "r²SCAN", "starting_structure": "a calculated one from the Alexandria database"}, "values": {"magnetic_order": "antiferromagnetic", "kind_of_order_is_decided_in_this_method": true, "net_moment_μB_per_formula_unit": 0.0, "site_moments_μB": {"V1": [1.1, -1.1], "V2": [0.03, -0.03], "V3": [0.91, -0.91]}, "list_of_orders": [{"order": "the ground state's order (spins opposed in all of the V3–V3 pairs at 2.49 Å, none of the V1–V1 pairs at 2.72 Å and all at 3.62 Å)", "energy_meV_per_magnetic_atom": -10.3}, {"order": "spins opposed in all of the V3–V3 pairs at 2.49 Å, all of the V1–V1 pairs at 2.72 Å and none at 3.62 Å (0.6 μB on only 3/5 of the V)", "energy_meV_per_magnetic_atom": -5.6}, {"order": "spins opposed in none of the V3–V3 pairs at 2.49 Å, all of the V2–V3 pairs at 2.70 Å, none of the V1–V1 pairs at 2.72 Å and all at 3.62 Å", "energy_meV_per_magnetic_atom": -2.7}, {"order": "parallel spins on V1 and V2 with V3 and Ni opposed", "energy_meV_per_magnetic_atom": 0}]}, "ground_state": {"method": "r²SCAN", "program": "dft", "energy_above_hull_meV_per_atom": 48}, "notes_on_the_results": {"notes": ["By their coarse meshes of k-points, the list's energies can be several meV off.", "Spins are opposed in all of the V3–V3 pairs at 2.52 Å and in none of the V1–V1 pairs at 2.72 Å.", "This is the lowest state found from 36 collinear starts. The list's distances and energies, per magnetic atom, are from rougher runs with fewer k-points, on the structure relaxed from parallel spins. With the two compared states relaxed and with the full k-points, this state lies 13.2 meV per magnetic atom below the state whose large V spins are parallel. The list leaves out further states, from −1.9 up. The atoms that count as magnetic here are 3/5 of the V."]}}